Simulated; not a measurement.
{"material": "amorphous SiO₂/largely crystalline HfO₂ with an oxide layer of 50% B and 50% Ce", "family": "dipole layers between amorphous silica and largely crystalline hafnia", "design": {"dopant": "B", "codopant": "Ce", "share": 50}, "added_cations_1e14_per_cm2": {"B": 3.63, "Ce": 3.63}, "method": "Learned potentials made this structure. NEP89 quenched the two films, and PET-MAD relaxed them, and then, with every mass set to 25 u, melted the middle of the stack at 5000 K, held it at 3200 K for 4.5 ps, cooled it to 1400 K in 9 ps and then to 100 K, and relaxed it. r²SCAN at 500 eV (PAW, Γ point, dipole correction) then relaxed it for up to 12 steps, towards 0.12 eV/Å. Atoms tagged 0 stayed where the potentials put them, and those tagged 2 moved as one body. The undoped stacks' and crystalline oxides' values were calculated beforehand in the DFT code, with the same PAW files. A threshold shift is the vacuum step of a blank, which is the same stack with a layer of HfO₂, less this stack's.", "check_against_measurements": "This method missed its check: for six elements, differences between mean shifts were 0.32 V off, where 0.25 was allowed and predicting no change gives 0.44. That supports a large change's direction, and not its size. The other quantities are unchecked. No measured shift was compared for B. No measured shift was compared for Ce.", "limits": "There is no silicon channel, gate metal or fixed charge, and the layer was put at the interface by hand. The potentials have no explicit long-range electrostatics. PET-MAD's energies favour large dipoles more than r²SCAN's do, so it probably exaggerates differences between layers. The slab's free faces can set its gap. The melt's height is fixed by an assumed volume for each oxide, which the added thickness mostly repeats.", "note": "This is one small glass. Its step scatters from glass to glass by 0.6 to 1.2 V, depending on the layer, so only the mean of many is a prediction. A state's shares are as the DFT code divides it among the atoms, and another division would give other shares.", "zero_of_the_shifts": "The blank only adds HfO₂ to HfO₂, which should shift nothing, yet its vacuum step lies 0.26 ± 0.05 V from that of the stack with no layer, for an unknown cause. So the zero of these shifts is unsure by about that much, and those from the blank were mostly more negative than the measured ones.", "threshold_shift_of_all_cells_V": {"mean": -0.518, "standard_error": 0.064, "cells": 124, "mean_from_the_stack_with_no_layer": -0.257}, "r2SCAN": {"vacuum_step_hafnia_less_silica_eV": -1.296, "slab_gap_eV": 1.513, "highest_filled_state_shares": {"Si": 0.01, "O": 0.94, "Hf": 0.04, "B": 0.0, "Ce": 0.01}, "lowest_empty_state_shares": {"Si": 0.0, "O": 0.04, "Hf": 0.0, "B": 0.0, "Ce": 0.96}, "threshold_shift_V": -0.398, "largest_force_left_eV_per_angstrom": 0.09, "dopants": {"B": {"effective_coordination_number": 2.95, "oxygen_bond_angstrom": 1.37, "share_of_its_oxygens_on_Si": 0.27, "share_of_its_oxygens_on_Hf": 0.45}, "Ce": {"effective_coordination_number": 5.36, "oxygen_bond_angstrom": 2.255, "share_of_its_oxygens_on_Si": 0.3, "share_of_its_oxygens_on_Hf": 0.55}}, "Si_O_Si_bridges": 42, "oxygens_on_one_Si": 12, "O_O_bonds": 0}, "structure_from_the_learned_potentials": {"cell_angstrom": [10.5, 10.5, 29.0], "elements": "Si O O O O O Si O O O O O Si Si O Si O O O Si O O O Si O Si Si Si O O Si Si O Si Si Si O O O Si Si O Si O O Si O O O O O Si O Si O O O O Si O Si O Si O O O O O O O O O O O O O O O Hf Hf O O O O O Hf Hf Hf Hf O O O O O O O Hf O Hf Hf O Hf O Hf Hf O O O O O Hf O O O O O O Hf O O O Hf O O Hf Hf O Hf O O Hf O Hf Hf O Hf O O O O O O Hf Hf O B O Ce O Ce O O O O O O O O B B O O Ce B Ce O", "tags": "1101111100111111100001001000011101100010000010000010101010100010111001111112221212212121112122112122222122211121121221121211111222122122111222111111111111111111111111", "positions_angstrom": [[0.516, 3.058, 11.034], [3.678, 5.311, 13.033], [5.498, 1.942, 7.714], [5.047, 6.776, 11.189], [0.241, 2.719, 12.561], [3.478, 8.164, 9.655], [2.535, 6.889, 9.314], [4.341, 1.928, 15.619], [8.62, 5.064, 6.614], [3.021, 6.167, 7.921], [4.266, 1.608, 12.205], [10.33, 4.461, 10.564], [4.889, 8.244, 10.445], [3.211, 6.218, 14.301], [0.788, 4.024, 17.52], [8.463, 6.997, 12.993], [8.001, 4.178, 11.699], [2.45, 4.68, 5.712], [6.457, 4.384, 7.943], [3.416, 8.642, 6.175], [3.221, 0.674, 7.354], [8.266, 5.605, 9.216], [1.993, 8.897, 6.971], [6.089, 3.212, 6.892], [9.056, 3.958, 14.231], [8.752, 9.887, 7.236], [2.376, 6.126, 6.406], [6.188, 8.374, 7.726], [5.011, 3.895, 5.888], [3.94, 1.611, 9.807], [4.015, 5.518, 11.459], [3.698, 2.621, 11.055], [9.232, 0.253, 5.937], [8.847, 5.187, 10.693], [0.482, 1.909, 13.933], [0.744, 7.982, 7.498], [3.233, 3.182, 7.707], [9.786, 8.64, 7.409], [1.053, 7.493, 9.029], [7.53, 5.58, 7.73], [8.826, 3.444, 6.516], [0.48, 1.343, 7.554], [0.002, 1.269, 5.995], [3.533, 9.895, 5.145], [2.676, 5.888, 10.581], [3.462, 3.5, 6.108], [7.404, 2.807, 6.044], [4.726, 8.61, 7.109], [8.807, 0.345, 8.556], [3.287, 2.171, 5.201], [1.072, 8.217, 13.447], [3.953, 1.818, 8.256], [3.884, 5.626, 15.675], [2.821, 0.724, 5.748], [2.143, 3.029, 10.968], [9.991, 2.781, 5.588], [4.517, 4.03, 10.996], [9.069, 2.975, 8.058], [7.745, 4.31, 13.355], [6.768, 6.92, 7.308], [9.789, 1.638, 8.615], [0.836, 6.633, 6.568], [5.337, 0.356, 12.277], [7.237, 9.408, 7.062], [4.74, 9.537, 11.444], [10.388, 1.886, 10.084], [9.824, 6.712, 13.905], [3.229, 7.18, 5.494], [1.272, 0.677, 5.234], [8.942, 6.609, 11.48], [9.566, 1.183, 14.216], [6.07, 8.487, 9.353], [5.613, 5.603, 17.23], [8.905, 5.454, 20.211], [9.967, 9.294, 14.786], [10.074, 5.375, 23.806], [2.017, 5.38, 23.845], [7.585, 3.632, 22.037], [9.625, 3.767, 16.159], [0.869, 0.125, 23.426], [7.412, 0.349, 14.856], [10.111, 3.624, 21.848], [2.018, 8.874, 23.845], [9.054, 1.995, 16.734], [4.818, 5.386, 23.787], [7.688, 8.773, 18.541], [3.449, 8.879, 22.311], [10.492, 3.898, 19.687], [4.583, 7.132, 19.558], [3.786, 8.861, 20.191], [4.82, 1.886, 23.789], [7.809, 4.732, 16.436], [10.111, 7.126, 21.849], [4.86, 7.131, 21.828], [8.909, 0.074, 18.28], [8.922, 1.846, 20.237], [8.702, 5.382, 22.333], [0.798, 8.949, 19.501], [8.701, 1.882, 22.333], [0.869, 7.127, 23.427], [7.587, 7.134, 22.037], [6.11, 0.134, 23.42], [4.819, 8.884, 23.785], [10.368, 0.188, 19.723], [0.87, 3.626, 23.428], [2.331, 0.126, 22.027], [4.859, 3.63, 21.832], [7.829, 8.467, 13.074], [9.006, 3.845, 18.35], [3.979, 5.328, 20.154], [6.111, 3.633, 23.42], [3.256, 9.628, 15.941], [8.827, 8.89, 20.25], [7.259, 5.384, 23.85], [3.544, 1.904, 20.218], [2.333, 3.63, 22.03], [10.074, 8.882, 23.805], [8.278, 10.399, 13.088], [5.891, 9.694, 18.508], [2.021, 1.876, 23.845], [0.99, 5.592, 19.729], [6.111, 7.134, 23.417], [3.802, 7.052, 17.695], [9.006, 7.133, 18.164], [7.634, 5.508, 18.294], [9.038, 0.066, 16.059], [5.086, 10.324, 13.806], [3.45, 1.879, 22.313], [7.261, 1.886, 23.855], [7.583, 0.136, 22.039], [4.794, 3.449, 19.694], [7.258, 8.885, 23.851], [3.449, 5.381, 22.313], [4.596, 0.205, 19.675], [2.33, 7.129, 22.026], [8.701, 8.885, 22.331], [6.537, 7.123, 19.181], [7.631, 9.169, 16.595], [6.048, 1.634, 19.683], [4.858, 0.132, 21.832], [10.078, 1.876, 23.801], [10.109, 0.122, 21.846], [10.323, 7.192, 19.762], [7.768, 2.167, 18.608], [1.574, 6.098, 14.409], [4.417, 6.16, 16.899], [3.949, 3.448, 17.874], [2.12, 2.442, 17.31], [1.674, 0.796, 13.736], [5.567, 0.079, 16.136], [6.462, 3.507, 13.942], [0.856, 2.813, 15.234], [6.858, 0.652, 11.91], [3.48, 0.35, 17.913], [1.328, 0.254, 16.937], [6.487, 1.789, 17.024], [7.394, 5.911, 13.52], [6.635, 3.928, 19.061], [2.608, 10.291, 16.957], [0.01, 9.171, 13.542], [3.699, 7.707, 14.002], [10.1, 9.788, 12.429], [5.6, 3.584, 15.91], [0.644, 6.961, 13.926], [2.968, 9.67, 13.739], [0.852, 1.966, 19.302]]}, "structure_after_r2SCAN": {"cell_angstrom": [10.5, 10.5, 29.0], "elements": "Si O O O O O Si O O O O O Si Si O Si O O O Si O O O Si O Si Si Si O O Si Si O Si Si Si O O O Si Si O Si O O Si O O O O O Si O Si O O O O Si O Si O Si O O O O O O O O O O O O O O O Hf Hf O O O O O Hf Hf Hf Hf O O O O O O O Hf O Hf Hf O Hf O Hf Hf O O O O O Hf O O O O O O Hf O O O Hf O O Hf Hf O Hf O O Hf O Hf Hf O Hf O O O O O O Hf Hf O B O Ce O Ce O O O O O O O O B B O O Ce B Ce O", "tags": "1101111100111111100001001000011101100010000010000010101010100010111001111112221212212121112122112122222122211121121221121211111222122122111222111111111111111111111111", "positions_angstrom": [[0.442, 3.172, 10.99], [3.512, 5.436, 13.038], [5.498, 1.942, 7.714], [4.986, 6.814, 11.2], [0.165, 2.977, 12.542], [3.45, 8.182, 9.628], [2.516, 6.902, 9.297], [4.163, 2.177, 15.429], [8.62, 5.064, 6.614], [3.021, 6.167, 7.921], [4.027, 1.601, 12.203], [10.275, 4.569, 10.498], [4.852, 8.269, 10.428], [2.964, 6.434, 14.196], [0.494, 4.387, 17.48], [8.298, 7.215, 12.878], [7.901, 4.346, 11.625], [2.45, 4.68, 5.712], [6.457, 4.384, 7.943], [3.416, 8.642, 6.175], [3.221, 0.674, 7.354], [8.251, 5.702, 9.189], [1.993, 8.897, 6.971], [6.089, 3.212, 6.892], [8.848, 4.224, 14.155], [8.752, 9.887, 7.236], [2.376, 6.126, 6.406], [6.188, 8.374, 7.726], [5.011, 3.895, 5.888], [3.94, 1.673, 9.813], [3.941, 5.571, 11.476], [3.6, 2.675, 11.043], [9.232, 0.253, 5.937], [8.816, 5.319, 10.662], [0.301, 2.198, 13.939], [0.744, 7.982, 7.498], [3.233, 3.182, 7.707], [9.786, 8.64, 7.409], [1.033, 7.498, 9.028], [7.53, 5.58, 7.73], [8.826, 3.444, 6.516], [0.48, 1.343, 7.554], [0.002, 1.269, 5.995], [3.533, 9.895, 5.145], [2.622, 5.915, 10.571], [3.462, 3.5, 6.108], [7.404, 2.807, 6.044], [4.726, 8.61, 7.109], [8.807, 0.345, 8.556], [3.287, 2.171, 5.201], [0.825, 8.49, 13.58], [3.953, 1.818, 8.256], [3.601, 5.913, 15.603], [2.821, 0.724, 5.748], [2.06, 3.087, 10.886], [9.991, 2.781, 5.588], [4.444, 4.067, 11.071], [9.069, 2.975, 8.058], [7.558, 4.546, 13.246], [6.768, 6.92, 7.308], [9.789, 1.638, 8.615], [0.836, 6.633, 6.568], [5.185, 0.412, 12.233], [7.237, 9.408, 7.062], [4.684, 9.59, 11.374], [10.331, 1.945, 10.099], [9.577, 6.967, 13.91], [3.229, 7.18, 5.494], [1.272, 0.677, 5.234], [8.924, 6.75, 11.438], [9.379, 1.478, 14.178], [6.054, 8.484, 9.353], [5.372, 5.964, 17.074], [8.538, 5.852, 20.088], [9.564, 9.566, 14.722], [9.701, 5.789, 23.686], [1.644, 5.795, 23.725], [7.212, 4.047, 21.917], [9.354, 4.114, 16.092], [0.496, 0.539, 23.306], [7.179, 0.684, 14.737], [9.739, 4.038, 21.729], [1.646, 9.288, 23.725], [8.791, 2.353, 16.665], [4.446, 5.801, 23.667], [7.309, 9.144, 18.444], [3.077, 9.293, 22.191], [10.129, 4.298, 19.6], [4.232, 7.55, 19.454], [3.405, 9.273, 20.076], [4.448, 2.3, 23.669], [7.478, 4.984, 16.3], [9.738, 7.541, 21.729], [4.487, 7.545, 21.708], [8.547, 0.431, 18.184], [8.561, 2.252, 20.117], [8.329, 5.796, 22.213], [0.426, 9.33, 19.405], [8.329, 2.296, 22.213], [0.497, 7.541, 23.308], [7.214, 7.548, 21.918], [5.737, 0.549, 23.301], [4.446, 9.298, 23.665], [9.991, 0.556, 19.627], [0.498, 4.04, 23.308], [1.958, 0.541, 21.907], [4.486, 4.044, 21.712], [7.669, 8.69, 12.862], [8.679, 4.253, 18.229], [3.636, 5.734, 20.01], [5.739, 4.048, 23.3], [2.867, 9.932, 15.804], [8.455, 9.29, 20.136], [6.886, 5.798, 23.73], [3.172, 2.321, 20.066], [1.961, 4.044, 21.91], [9.702, 9.297, 23.685], [8.115, 10.629, 13.04], [5.505, 10.037, 18.415], [1.648, 2.29, 23.725], [0.617, 5.996, 19.644], [5.739, 7.548, 23.297], [3.554, 7.413, 17.552], [8.633, 7.52, 18.04], [7.284, 5.887, 18.147], [8.758, 0.423, 16.003], [4.911, 10.378, 13.755], [3.078, 2.293, 22.193], [6.889, 2.3, 23.735], [7.211, 0.55, 21.919], [4.456, 3.852, 19.568], [6.886, 9.3, 23.731], [3.077, 5.796, 22.193], [4.211, 0.602, 19.548], [1.958, 7.544, 21.906], [8.329, 9.299, 22.212], [6.178, 7.479, 19.078], [7.267, 9.55, 16.506], [5.678, 2.019, 19.532], [4.485, 0.546, 21.712], [9.706, 2.29, 23.682], [9.737, 0.537, 21.726], [9.942, 7.584, 19.656], [7.418, 2.565, 18.495], [1.33, 6.287, 14.29], [4.158, 6.493, 16.783], [3.666, 3.775, 17.719], [1.781, 2.764, 17.31], [1.478, 1.069, 13.813], [5.293, 0.396, 16.021], [6.251, 3.766, 13.799], [0.625, 3.134, 15.229], [6.669, 0.838, 11.862], [3.104, 0.695, 17.76], [0.938, 0.555, 16.832], [6.222, 2.126, 16.889], [7.19, 6.147, 13.354], [6.307, 4.313, 18.959], [2.227, 10.615, 16.812], [-0.23, 9.438, 13.566], [3.41, 7.918, 13.826], [9.99, 10.067, 12.422], [5.354, 3.915, 15.746], [0.396, 7.2, 13.931], [2.723, 9.923, 13.623], [0.487, 2.332, 19.217]]}, "run_times": ["melt and quench of 2 cells with the learned potential PET-MAD, 64 runs (166 atoms): 3,548 to 6,232 s each on 4 vCPUs (AMD EPYC, Intel Xeon).", "r²SCAN relaxation, 127 runs (166 atoms): 503 to 9,206 s each on 16 vCPUs (AMD EPYC, Intel Xeon).", "HSE06 single point, 4 runs (166 atoms): 653 to 1,732 s each on 16 vCPUs (AMD EPYC, Intel Xeon)."]}